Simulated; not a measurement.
{"formula": "KNb2PS10", "space_group": "Pca2_1", "property": "relaxed structure and formation energy", "method": {"name": "r²SCAN+rVV10", "program": "dft"}, "notes": ["A learned potential took the relaxation's first steps, and DFT finished it. No distortion of lower symmetry was looked for, except any that an order of spins or orbitals brings, so the crystal may be unstable against one.", "The hull is built from a list of measured and predicted phases of these elements, in the same method. Most of those were relaxed by a learned potential and then loosely by DFT, which in a few left the potential's cell as it was.", "In our tests the cohesive energies of 22 transition metals missed by 0.4 eV per atom on average, and a compound carries its elements' errors in proportion.", "A label such as Nb1 counts that element's sites, in the structure's order.", "The formation energy is relative to bcc K, bcc Nb, black P (measured enthalpies usually start from red P or else from white P, which lies higher) and orthorhombic S₈.", "The gap in r²SCAN+rVV10 is typically 20 to 30% too narrow, by our tests."], "caution": "Some of these results are doubtful; see the notes after them.", "values": {"formation_energy_eV_per_atom": -0.857, "energy_above_hull_meV_per_atom": 0, "cohesive_energy_eV_per_atom": 4.34, "band_gap_eV": 1.64, "gap_is_direct": false, "least_direct_gap_eV": 1.65, "density_g_per_cm3": 2.95, "volume_Å3_per_atom": 23.17, "magnetic_order": "none", "dimensions_of_bonding": 3, "is_polar": true, "nearest_neighbours_Å": {"P–S": 1.98, "S–S": 2.02, "Nb–S": 2.47, "K–S": 3.25}, "neighbours": {"K": "10 S at 3.25 to 3.87 Å [3 more S at 4.26 to 4.32 Å]", "Nb1 and Nb2": "8 S at 2.47 to 2.65 Å and 1 Nb at 2.88 Å", "P": "4 S at 1.98 to 2.09 Å", "S1": "1 P at 2.06 Å, 1 Nb at 2.59 Å (P–S–Nb 91°) and 1 K at 3.25 Å", "S2, S3, S5 and S8": "1 S at 2.02 to 2.05 Å, 2 Nb at 2.47 to 2.57 Å and 1 K at 3.34 to 3.70 Å", "S4": "1 S at 2.02 Å and 2 Nb at 2.47 and 2.52 Å", "S6": "1 P at 1.98 Å and 2 K at 3.26 and 3.72 Å", "S7": "1 P at 2.09 Å and 2 Nb at 2.65 Å", "S9": "1 S at 2.05 Å, 2 Nb at 2.57 Å and 1 K at 3.75 Å", "S10": "1 P at 2.05 Å, 1 Nb at 2.58 Å (P–S–Nb 92°) and 2 K at 3.83 and 3.87 Å"}, "shortest_distances_of_other_pairs_Å": {"K–P": 3.88}, "lowest_mixture_of_other_formulas": [{"formula": "KNb2P2S12", "space_group": "Ibca", "share_of_atoms": 0.607, "formation_energy_eV_per_atom": -0.77, "structure_is_from": "the Materials Project"}, {"formula": "KNbS5", "space_group": "P2_1/c", "share_of_atoms": 0.25, "formation_energy_eV_per_atom": -0.958, "structure_is_by_analogy": true}, {"formula": "NbS3", "space_group": "P2_1/m", "share_of_atoms": 0.143, "formation_energy_eV_per_atom": -0.973, "structure_is_from": "the Materials Project"}], "energy_above_that_mixture_meV_per_atom": -11}, "structure": {"cell": {"a": 13.027, "b": 7.484, "c": 13.308}, "sites": [["K", "4a", 0.1183, 0.002, 0], ["Nb", "4a", 0.0249, 0.5521, 0.2346], ["Nb", "4a", 0.1842, 0.5722, 0.7356], ["P", "4a", 0.1608, 0.9028, 0.3128], ["S", "4a", 0.0327, 0.8966, 0.222], ["S", "4a", 0.0503, 0.6329, 0.8717], ["S", "4a", 0.0539, 0.6548, 0.6076], ["S", "4a", 0.0996, 0.397, 0.5971], ["S", "4a", 0.1082, 0.3795, 0.867], ["S", "4a", 0.1504, 0.0869, 0.4187], ["S", "4a", 0.1683, 0.6414, 0.3669], ["S", "4a", 0.1708, 0.5552, 0.1055], ["S", "4a", 0.1756, 0.3394, 0.2002], ["S", "4a", 0.2065, 0.9153, 0.7301]], "relaxed_in": "r²SCAN+rVV10", "before_relaxation": {"source": "a calculated one from the Materials Project", "space_group": "Pca2_1", "cell": {"a": 13.125, "b": 7.883, "c": 13.945}, "sites": [["K", "4a", 0.1185, 0.0023, 0], ["Nb", "4a", 0.024, 0.5513, 0.2349], ["Nb", "4a", 0.1865, 0.5693, 0.7357], ["P", "4a", 0.1603, 0.8895, 0.3079], ["S", "4a", 0.0326, 0.8797, 0.2208], ["S", "4a", 0.0519, 0.628, 0.8658], ["S", "4a", 0.0559, 0.6441, 0.6122], ["S", "4a", 0.1016, 0.3989, 0.6036], ["S", "4a", 0.1093, 0.3866, 0.8628], ["S", "4a", 0.1508, 0.0695, 0.4072], ["S", "4a", 0.1665, 0.64, 0.3611], ["S", "4a", 0.1689, 0.5502, 0.1106], ["S", "4a", 0.1738, 0.3466, 0.2023], ["S", "4a", 0.2073, 0.8966, 0.7286]]}}, "notes_on_the_results": {"notes": ["Through its 8 S, each Nb shares faces with 2 Nb, and an edge with 1 P. Through its 4 S, P shares edges with 2 Nb. That count leaves out K.", "Another structure of this formula, one built by analogy with a form of AgNb₂PS₁₀, in space group C2/c, lies 3 meV per atom above the crystal, which counts as a tie, and its volume is about 3% larger.", "The relaxed crystal is itself among the listed phases, one from the Materials Project, and the Materials Project or the COD lists a sample in its space group.", "No moments survive from a start with parallel spins.", "The band gap is indirect, from the zone-boundary point k = (0.5, 0, 0) to the zone-boundary point k = (0.5, 0.5, 0). The least direct gap lies at a point near k = (0.34, 0.5, 0). Here k is in the reciprocal axes of the conventional cell."], "on_the_method": {"known_error": "On compounds with a large volume per atom in our tests, it missed measured formation enthalpies by 0.06 eV per atom and volumes by 1.7% on average. Its competing phases and elements may have used any of our builds. Put on one zero, their energies agreed within 0.13 meV per atom in nine of ten, but about one magnetic run in fifty ended in another state."}}, "run_times": {"relaxation_and_ground_state": ["The learned potential PET-MAD, first guess at the structure, which DFT may not use (56 atoms): 11 s on 4 vCPUs (AMD EPYC).", "r²SCAN+rVV10 single point, 2 runs (56 atoms): 55 s (45 k-points) and 61 s (12 k-points, spin-polarised) on 16 vCPUs.", "r²SCAN+rVV10 relaxation (56 atoms, 12 k-points, 8 steps): 39 s on 16 vCPUs (AMD EPYC).", "r²SCAN+rVV10 single point with band energies, 3 runs (56 atoms, 12 k-points): from 36 s (bands at 18 k-points) to 71 s (bands at 47 k-points) on 16 vCPUs (AMD EPYC), summing to 2.6 min.", "Together these used 84 vCPU-minutes."]}}